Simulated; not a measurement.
{"formula": "Na3SbS4", "space_group": "P-42_1c", "property": "the electronic and static permittivities, Born charges and optical vibrations at Γ", "method": {"name": "the dielectric response, starting from the crystal as relaxed in PBE0", "program": "our DFT code", "run_in": "PBE0", "by_quantity": ["birefringence: PBE0, of the electrons alone, at long wavelengths; in size", "refractive index: PBE0, of the electrons alone, at long wavelengths"], "in_general": "Perturbation theory gives the electronic permittivity and, except in most magnets, the Born charges. Where it can't take the ground state's functional, another stands in. Harmonic vibrations give the ions' part. Against measurements, r²SCAN's electronic permittivity was typically 5% off (HSE06's 2%), at worst 31% high or 66% low, and the top frequency 3%. Across 120 crystals, r²SCAN's static permittivity was typically 4% off below 20, and 21% above. Our DFT code gives the electrons' response and force constants. A repeat uses VASP. Our own scripts take slopes where runs give only forces or Berry phases, impose symmetry and sum rules, find the modes, and apply Gonze and Lee's formulas.", "caveats": ["Our DFT code calculated the response to a field and the vibrations at Γ by perturbation theory in PBE0, for the relaxed crystal. The force constants come from a coarser k-mesh than usual, and are corrected by the change that r²SCAN shows between the two. The field's k-mesh was a little too coarse. So the response is corrected by two thirds of the change that r²SCAN shows from that mesh to a converged one, since HSE06's electronic permittivity changed by about that share in our tests.", "Those differ slightly, which adds to the error of any difference between the runs, and can by itself fail a check."]}, "structure": {"cell": {"a": 7.172, "c": 7.34}, "sites": [["Na", "2a", 0, 0, 0], ["Na", "4d", 0, 0.5, 0.0805], ["Sb", "2b", 0, 0, 0.5], ["S", "8e", 0.1693, 0.2074, 0.3197]], "relaxed_in": "PBE0", "starting_structure": "a measured one from the Crystallography Open Database"}, "values": {"electronic_permittivity": 4.05, "static_permittivity": 14.3, "refractive_index": 2.013, "birefringence": 0.013, "lowest_optical_vibration_at_Γ_in_cm⁻¹": 22, "highest_vibration_at_Γ_without_the_longitudinal_shift_in_cm⁻¹": 403, "highest_vibration_at_Γ_with_the_longitudinal_shift_in_cm⁻¹": 414}, "notes_on_the_results": {"notes": ["Our DFT code calculated the response to a field and the vibrations at Γ by perturbation theory in PBE0, for the relaxed crystal. The force constants come from a coarser k-mesh than usual, and are corrected by the change that r²SCAN shows between the two. The field's k-mesh was a little too coarse. So the response is corrected by two thirds of the change that r²SCAN shows from that mesh to a converged one, since HSE06's electronic permittivity changed by about that share in our tests. Uncorrected, its mean is 4.04.", "Electronic permittivity ε∞, with the ions held: 4.07 in the plane of a and b and 4.02 along c, with a mean of 4.05. Well below the gap and above the vibrations, the mean gives a refractive index of 2.013, and the birefringence is 0.013, with the lower index for a field along c.", "Born charges in e, as means over directions: Na1 +1.28 (principal values +1.17, +1.17 and +1.49), Na2 +1.20 (principal values +1.08, +1.11 and +1.42), Sb +3.00, S −1.67 (principal values −2.16, −1.44 and −1.42).", "Static permittivity, with the ions free and the cell held: 15.0 in the plane of a and b and 12.8 along c, with a mean of 14.3. Of the 10.2 that the ions add to the mean, 4.47 comes from the vibration at 52 cm⁻¹ (kinetic energy 84% Na), 1.55 from that at 64 cm⁻¹ (84% Na) and 1.35 from that at 193 cm⁻¹ (65% S and 26% Na). The polar vibrations' mean frequency, weighted by what each adds and taken over inverse squares, is 66 cm⁻¹. That leaves out those under 52 cm⁻¹, which together add only 0.06.", "Optical vibrations at Γ, without the longitudinal shift, run from 22 to 403 cm⁻¹, and number 45. The lowest one's kinetic energy is 58% Na and 38% S, and the highest one's 72% S and 26% Sb. With the field that a long polar wave brings, the highest frequency in any direction is 414 cm⁻¹."]}, "run_times": {"this_calculation": ["Our DFT code, PBE0 DFPT Γ-point phonons with their ground state (16 atoms, 3×3×3 k-mesh): 20 min on 32 vCPUs (Intel Xeon).", "Our DFT code, r²SCAN DFPT Γ-point phonons with their ground state, 2 runs (16 atoms): 31 s (36 k-points) and 38 s (3×3×3 k-mesh) on 16 vCPUs (Intel Xeon).", "Our DFT code, PBE0 single point (16 atoms, 3×3×3 k-mesh): 35 s on 16 vCPUs (Intel Xeon).", "Our DFT code, PBE0 DFPT permittivity and Born charges with their ground state (16 atoms, 3×3×3 k-mesh): 4.1 min on 32 vCPUs (AMD EPYC).", "Our DFT code, r²SCAN DFPT permittivity and Born charges with their ground state (16 atoms, 3×3×3 k-mesh): 67 s on 16 vCPUs (Intel Xeon).", "Our DFT code, r²SCAN DFPT permittivity and Born charges with their ground state (16 atoms, 36 k-points, further k-points of its own for the field's response): 16 s on 16 vCPUs (Intel Xeon).", "Together these used 14 vCPU-hours."]}}